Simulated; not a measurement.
{"formula": "Ru2HfSn", "space_group": "Fm-3m", "property": "relaxed structure and ground state", "method": {"name": "r²SCAN0", "program": "dft", "in_general": "The crystal is relaxed with density functional theory in a plane-wave PAW code, using r²SCAN0, a hybrid of r²SCAN with a quarter of exact exchange, with spin. DFT starts from a learned potential's guess (PET-MAD or PET-OMat) where that lies near the starting structure, and from the starting structure too where the guess goes far. A few collinear magnetic orders are tried wherever a moment survives, and the relaxation keeps the starting symmetry unless such an order lowers it. All this is at 0 K, for perfectly ordered crystals, without zero-point energy, spin–orbit coupling, a Hubbard U or long-range dispersion forces. Here r²SCAN relaxes each crystal first and searches its magnetic orders. r²SCAN0 then relaxes it again on a coarser k-mesh, and its energy is corrected to the usual mesh by the change that r²SCAN shows between the two. In HSE06, where we tested it, that leaves an error of about 2 meV per atom in an insulator, and up to 20 in a metal. Where both functionals give a crystal no moments and a gap of over 0.15 eV, and r²SCAN shows that the coarser mesh displaces its structure, that is corrected in the same way."}, "caution": "Some of these results are doubtful; see the notes after them.", "values": {"volume_Å3_per_atom": 16.11, "density_g_per_cm3": 12.87, "formation_energy_eV_per_atom": -0.997, "band_gap_eV": 1.1, "least_direct_gap_eV": 1.1, "magnetic_order": "none"}, "structure": {"cell": {"a": 6.364}, "sites": [["Ru", "8c", 0.25, 0.25, 0.25], ["Hf", "4a", 0, 0, 0], ["Sn", "4b", 0.5, 0.5, 0.5]], "relaxed_in": "r²SCAN0", "starting_structure": "a calculated one from the Materials Project", "before_relaxation": {"space_group": "Fm-3m", "cell": {"a": 6.402}, "sites": [["Ru", "8c", 0.25, 0.25, 0.25], ["Hf", "4a", 0, 0, 0], ["Sn", "4b", 0.5, 0.5, 0.5]]}}, "notes_on_the_results": {"notes": ["Relaxed Ru₂HfSn: space group Fm-3m, 4 atoms in the primitive cell, 16.11 Å³ per atom, 12.87 g/cm³", "Neighbours: Ru has 4 Sn at 2.76 Å, 4 Hf at 2.76 Å and 6 Ru at 3.18 Å. Hf has 8 Ru at 2.76 Å and 6 Sn at 3.18 Å. Sn has 8 Ru at 2.76 Å and 6 Hf at 3.18 Å.", "Formation energy: −0.997 eV per atom, from hcp Ru (space group P6_3/mmc), hcp Hf (space group P6_3/mmc) and grey Sn (space group Fd-3m).", "Magnetism: no moments. No lower state with moments came from a search in r²SCAN, or from a start with high spins in r²SCAN0.", "r²SCAN had relaxed the crystal to 16.41 Å³ per atom.", "Band gap (r²SCAN0): 1.10 eV, direct, at Γ. On this structure r²SCAN has no gap. r²SCAN0 is meant for wide gaps. In our tests, those that it put under 5 eV were 0.8 eV too wide on average."], "on_the_method": {"caveats": ["On this structure r²SCAN has no gap. r²SCAN0 is meant for wide gaps. In our tests, those that it put under 5 eV were 0.8 eV too wide on average."]}}, "run_times": {"this_calculation": ["The learned potential PET-MAD, first guess at the structure, which DFT may not use (4 atoms): 13 s on 4 vCPUs (AMD EPYC).", "r²SCAN single point, 6 runs (4 atoms): from 3 s (7×7×7 k-mesh) to 9 s (15×15×15 k-mesh) on 4 vCPUs, summing to 34 s.", "r²SCAN relaxation, 2 runs (4 atoms): 7 s (15×15×15 k-mesh, 2 steps) and 14 s (8×8×8 k-mesh, 5 steps) on 4 vCPUs (AMD EPYC).", "r²SCAN0 single point, 3 runs (4 atoms): from 6 s (6×6×6 k-mesh) to 33 s (7×7×7 k-mesh, spin-polarised) on 16 vCPUs, summing to 51 s.", "r²SCAN0 single point (4 atoms, 7×7×7 k-mesh, spin-polarised): 55 s on 16 vCPUs (Intel Xeon).", "r²SCAN0 relaxation (4 atoms, 7×7×7 k-mesh, 4 steps): 26 s on 16 vCPUs (AMD EPYC).", "r²SCAN single point with band energies, 3 runs (4 atoms, 9×9×9 k-mesh): from 5 s (bands at 11 k-points) to 10 s (bands at 376 k-points) on 4 vCPUs (Intel Xeon), summing to 24 s.", "Together these used 41 vCPU-minutes."]}}